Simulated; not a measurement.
{"formula": "LiLaIn2Cl6", "space_group": "C2/m", "property": "refractive index and optical absorption", "method": {"name": "r²SCAN+rVV10 by independent particles, moved to HSE06's gap, without excitons, local fields, phonons or spin–orbit coupling", "program": "dft", "known_error": "In our tests on 54 crystals with direct gaps over 1.2 eV, it missed the refractive index measured below the gap by 3% on average, while Abbe numbers were about a quarter too high, and absorption near the edge was often only half the measured."}, "notes": ["r²SCAN+rVV10 misplaces the f levels of La, so the transitions from or to them are unreliable.", "The onsets share the error of HSE06's gap. In our tests on 31 oxides and halides of Zn, Cd, Ga, In, Ge, Sn or Sb, HSE06's gap was nearly always narrower than the measured one, by 0.55 eV on average.", "Coordinates of k are in the reciprocal axes of the conventional cell.", "The remaining notes are on the crystal's structure and ground state.", "The gap of a halide in r²SCAN+rVV10 is typically 25 to 35% too narrow, by our tests."], "structure": {"cell": {"a": 12.44, "b": 7.218, "c": 7.567, "beta": 125.14}, "sites": [["Li", "2a", 0, 0, 0], ["La", "2d", 0, 0.5, 0.5], ["In", "4i", 0.2644, 0, 0.7894], ["Cl", "4i", 0.2359, 0, 0.3267], ["Cl", "8j", 0.0555, 0.244, 0.8178]], "relaxed_in": "r²SCAN+rVV10", "starting_structure": "a calculated one from the Alexandria database"}, "values": {"refractive_index_at_long_wavelengths": 1.96, "electronic_permittivity": 3.85, "refractive_index_at_589_nm": 2.03, "refractive_index_at_589_nm_by_polarisation": {"along b": 2.02, "at 11° from a": 2.02, "at 46° from c": 2.05}, "birefringence_at_long_wavelengths": 0.029, "birefringence_at_589_nm": 0.032, "abbe_number": 19, "onset_of_direct_absorption_at_1_per_μm_eV": 3.92, "onset_above_band_gap_eV": 0.15, "onset_of_direct_absorption_at_10_per_μm_eV": 4.43, "direct_absorption_at_589_nm_per_μm": 0, "efficiency_of_an_ideal_solar_cell_0.5_μm_thick_by_direct_absorption_percent": 0.1}, "ground_state": {"method": "r²SCAN+rVV10", "program": "dft", "energy_above_hull_meV_per_atom": 77, "magnetic_order": "none"}, "notes_on_the_results": {"notes": ["Every transition is moved up by 0.58 eV, which makes the least direct gap 3.89 eV, as in HSE06. The band gap in HSE06 is 3.77 eV, and without phonons nothing is absorbed between the two.", "The transition across r²SCAN+rVV10's least direct gap, at the zone-boundary point k = (1, 0, 0), is allowed: its Kane energy 2|p|²/m is 2.15 eV, as a mean over polarisations. That is summed over the 2 transitions within about 0.03 eV of the lowest.", "Some polarisation reaches 1 per μm at 3.89 eV, and at 4.32 eV all of them do, a spread of 0.43 eV. The first polarisation lies nearly perpendicular to the bc plane and the last at 3° from c, 90° apart.", "Up to 11 eV, the mean ε₂, smoothed by 0.1 eV, has peaks of 3.2 at 4.7 eV, 7.3 at 6.3 eV and 4.6 at 9.3 eV."]}, "run_times": {"this_property": ["HSE06 single point with band energies (10 atoms, 3×3×3 k-mesh, bands at 5 k-points): 11 s on 16 vCPUs (Intel Xeon).", "r²SCAN+rVV10 single point with independent-particle optics (10 atoms, 4×4×4 k-mesh, 103 bands, k·p interpolation between the k-points): 47 s on 4 vCPUs (Intel Xeon).", "r²SCAN+rVV10 single point with independent-particle optics (10 atoms, 4×4×4 k-mesh, 1 k-point for the optics, 34 empty bands): 29 s on 4 vCPUs (Intel Xeon).", "Together these used 8.0 vCPU-minutes."]}}